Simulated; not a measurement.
{"series": "Core levels of the products of the adsorption of the hydrides of group 16 on bare α-Al₂O₃(0001)", "what_changes": "the element", "about": "These values are gathered from the members' own records, and the series may have further members that aren't given here. A pair of members is compared in the methods that have both. The methods disagree on it if two put it in opposite orders, each by more than any stated margin, and it's otherwise too close to tell if one is within that margin. Signs are counted likewise. A percentage is null where the mean size is within the margin. Agreement between methods doesn't show that they're right.", "quantities": [{"quantity": "shift of the named atom's line from the free molecule's, in eV", "methods_and_checks": ["Plane-wave PAW DFT in VASP 6.6.1, as the difference of total energies with and without a core hole, corrected on a surface for the hole's periodic images. Each functional takes the same structure, which r²SCAN+rVV10 in our DFT code relaxed, mostly from a learned potential's proposal. Each element's binding energies are tied to one measured line, so the functionals' agreement on their size shows little, and it's their changes between members that test them. The runs have a frozen core, and on our test molecules r²SCAN's 2p shifts of Al, Si, P and S were on average 6 to 7% larger than all-electron PySCF's, by up to 0.6 eV, and some metals' were off by as large a share or more. A small shift whose initial- and final-state parts nearly cancel can be off by a larger one. A member with unlike atoms of an element gives the sort that its note names. Unless the quantity names an element, that atom can be of another element from one member to the next, as the one that binds comes first. Outside metals each face has its own zero, its vacuum level, so a change of binding energy between faces includes that of their potentials, and spectra wouldn't show it as it stands. Members can differ in their site and coverage, and their own records have the known errors."], "members": [{"member": "H2S", "note": "2p3/2 of S in SH, bonded to H, and to Al of the surface; counted from free H2S's S bonded to 2 H; its sort is unchecked against measurements", "r²SCAN": -3.25, "HSE06": -3.26, "PBEsol": -3.17}, {"member": "H2Se", "note": "3d5/2 of Se in HSe, bonded to H, and to Al of the surface; counted from free H2Se's Se bonded to 2 H; its sort is unchecked against measurements", "r²SCAN": -3.05, "HSE06": -3.04, "PBEsol": -2.96}], "agreement": {"margin": 0.1, "all methods": {"on_each_member's_sign": {"agree": 2, "disagree": 0}, "on_each_pair's_order": {"agree": 1, "disagree": 0}}, "HSE06 against r²SCAN": {"on_each_member's_sign": {"agree": 2, "disagree": 0}, "on_each_pair's_order": {"agree": 1, "disagree": 0}, "mean_difference": 0.0, "mean_absolute_difference_as_percent_of_the_mean_size": 0.3, "mean_absolute_difference_in_changes_between_members_as_percent_of_their_mean_size": 10.0}, "PBEsol against r²SCAN": {"on_each_member's_sign": {"agree": 2, "disagree": 0}, "on_each_pair's_order": {"agree": 1, "disagree": 0}, "mean_difference": 0.085, "mean_absolute_difference_as_percent_of_the_mean_size": 2.7, "mean_absolute_difference_in_changes_between_members_as_percent_of_their_mean_size": 5.0}}}, {"quantity": "shift from the substrate's own line, of a surface atom that the species has changed, in eV", "methods_and_checks": ["Plane-wave PAW DFT in VASP 6.6.1, as the difference of total energies with and without a core hole, corrected on a surface for the hole's periodic images. Each functional takes the same structure, which r²SCAN+rVV10 in our DFT code relaxed, mostly from a learned potential's proposal. Each element's binding energies are tied to one measured line, so the functionals' agreement on their size shows little, and it's their changes between members that test them. The runs have a frozen core, and on our test molecules r²SCAN's 2p shifts of Al, Si, P and S were on average 6 to 7% larger than all-electron PySCF's, by up to 0.6 eV, and some metals' were off by as large a share or more. A small shift whose initial- and final-state parts nearly cancel can be off by a larger one. A member with unlike atoms of an element gives the sort that its note names. Unless the quantity names an element, that atom can be of another element from one member to the next, as the one that binds comes first. Outside metals each face has its own zero, its vacuum level, so a change of binding energy between faces includes that of their potentials, and spectra wouldn't show it as it stands. Members can differ in their site and coverage, and their own records have the known errors."], "members": [{"member": "H2S", "note": "2p3/2 of surface Al bonded to 3 O, and to S of the species; its sort is unchecked against measurements", "r²SCAN": -0.3, "HSE06": -0.25, "PBEsol": -0.19}, {"member": "H2Se", "note": "2p3/2 of surface Al bonded to 3 O, and to Se of the species; its sort is unchecked against measurements", "r²SCAN": -0.32, "HSE06": -0.27, "PBEsol": -0.21}], "agreement": {"margin": 0.1, "all methods": {"on_each_member's_sign": {"agree": 2, "disagree": 0}, "on_each_pair's_order": {"agree": 0, "disagree": 0, "too_close_to_tell": 1}}, "HSE06 against r²SCAN": {"on_each_member's_sign": {"agree": 2, "disagree": 0}, "on_each_pair's_order": {"agree": 0, "disagree": 0, "too_close_to_tell": 1}, "mean_difference": 0.05, "mean_absolute_difference_as_percent_of_the_mean_size": 16.1, "mean_absolute_difference_in_changes_between_members_as_percent_of_their_mean_size": null}, "PBEsol against r²SCAN": {"on_each_member's_sign": {"agree": 2, "disagree": 0}, "on_each_pair's_order": {"agree": 0, "disagree": 0, "too_close_to_tell": 1}, "mean_difference": 0.11, "mean_absolute_difference_as_percent_of_the_mean_size": 35.5, "mean_absolute_difference_in_changes_between_members_as_percent_of_their_mean_size": null}}}]}